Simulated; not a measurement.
{"formula": "IrPdBi6", "space_group": "R-3", "property": "plasma frequency and Fermi velocity", "method": {"name": "r²SCAN+rVV10", "program": "The DFT code and BoltzTraP2 26.3.1", "known_error": "In our tests on 28 metals, its plasma frequencies missed the measured ones by 13% in the median and were mostly too high, most of all in the magnets Fe and FeSn, at 1.7 and 2.6 times the measured."}, "notes": ["BoltzTraP2 interpolated the bands from 4075 irreducible k-points. The sums over the Fermi surface are at 300 K, without spin–orbit coupling. The plasma frequency is Drude's, unscreened. All electrons are taken to have one mean free path λ, which isn't calculated. Correlations that make electrons heavier are left out."], "values": {"plasma_frequency_eV": 4.31, "rms_fermi_velocity_1e5_m_per_s": 6.12, "resistivity_times_mean_free_path_1e-16_ohm_m2": 17.2, "lowest_plasma_frequency_eV": 3.83, "highest_plasma_frequency_eV": 4.53, "resistivity_times_mean_free_path_along_best_axis_1e-16_ohm_m2": 15.8, "resistivity_times_mean_free_path_along_worst_axis_1e-16_ohm_m2": 21.2}, "structure": {"cell": {"a": 6.671, "c": 17.061}, "sites": [["Ir", "3a", 0, 0, 0], ["Pd", "3b", 0, 0, 0.5], ["Bi", "18f", 0.0231, 0.3077, 0.7562]], "relaxed_in": "r²SCAN+rVV10", "starting_structure": "a calculated one from the Alexandria database"}, "ground_state": {"method": "r²SCAN+rVV10", "program": "dft", "energy_above_hull_meV_per_atom": 115, "magnetic_order": "none"}, "notes_on_the_results": {"notes": ["The plasma frequency is 4.53 eV in the ab plane and 3.83 along c, with a root mean square of 4.31. On their own k-mesh, these sums have 0.52 states per eV and atom at the Fermi level.", "The resistivity times λ is 15.8 × 10⁻¹⁶ Ω m² in the ab plane and 21.2 along c, with a harmonic mean of 17.2.", "The remaining notes are on the crystal's structure and ground state.", "Spin–orbit coupling takes the ground state's density of states at the Fermi level from 0.51 to 0.64 per eV per atom."]}, "run_times": {"this_property": ["r²SCAN+rVV10 single point with band energies, 11 runs (8 atoms, 6×6×6 k-mesh): from 8 s (bands at 172 k-points) to 44 s (bands at 1,342 k-points) on 16 vCPUs, summing to 4.5 min.", "BoltzTraP2, band interpolation and Boltzmann transport, 4 runs (8 atoms): from 5 s (4 bands, 60 irreducible k-points) to 15 s (5 bands, 1,342 irreducible k-points) on 4 vCPUs (AMD EPYC), summing to 36 s.", "BoltzTraP2, band interpolation and Boltzmann transport (8 atoms, 5 bands, 4,075 irreducible k-points): 47 s on 32 vCPUs (AMD EPYC).", "Together these used 99 vCPU-minutes."]}}